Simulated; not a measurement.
{"formula": "KPuSnF6", "space_group": "P3", "property": "magnetic ground state among collinear orders", "method": {"name": "r²SCAN", "program": "dft", "known_error": "On compounds of Ce, Yb and the actinides in our tests, it told rightly whether a magnet has a net moment or is an antiferromagnet in 29 of 41, and gave moments to 30 of 43 that have no magnetic order."}, "notes": ["The moments are spins alone, and a site's is that within a sphere whose radius is about 0.4 of its atom's shortest bond.", "The values with spin–orbit coupling rest on a further run, with no atom moved and the spins started along c. All the others leave it out. A small change in an actinide's spin doesn't show that the coupling matters little.", "A partly filled 5f shell has several states in r²SCAN, and a calculation can end in one that is up to 0.1 eV per atom above the lowest, with another gap and another ranking of the magnetic orders.", "The moments on plutonium are the spins alone, without the orbital moment, which opposes the spin and is usually as large or larger. The real moments on plutonium, and their order, may be quite different, or they may vanish. With five 5f electrons plutonium's real moment is about 1 μB at most, and with six it is zero, so a larger spin here doesn't mean a larger real moment.", "r²SCAN puts the filled 5f levels of plutonium too high and the empty ones too low, so the real gap may be much wider than r²SCAN's, as it was by 1.5 to 2 eV in our tests of three dioxides.", "The ground state's two gaps alone don't show whether spin–orbit coupling has inverted the bands.", "With spin–orbit coupling a gap in r²SCAN is usually too narrow, unless the bands are inverted, so it needn't be nearer the real one than the gap without."], "caution": "Some of these results are doubtful; see the notes after them.", "values": {"magnetic_order": "antiferromagnetic", "kind_of_order_is_decided_in_this_method": null, "net_moment_μB_per_formula_unit": 0.0, "site_moments_μB": {"Pu": [4.49, -4.49]}, "with_spin_orbit": {"sizes_of_spin_moments_μB": {"Pu": 4.36}}, "without_it_on_the_same_k_points": {"sizes_of_spin_moments_μB": {"Pu": 4.49}}, "list_of_orders_from_another_structure_or_filling": [{"order": "the ground state's order (spins opposed in all of the Pu–Pu pairs at 3.75 Å and none at 6.51 Å)", "energy_meV_per_magnetic_atom": -202}, {"order": "spins opposed in none of the Pu–Pu pairs at 3.75 Å and 2/3 at 6.51 Å", "energy_meV_per_magnetic_atom": -198}, {"order": "spins opposed in all of the Pu–Pu pairs at 3.75 Å and 2/3 at 6.51 Å", "energy_meV_per_magnetic_atom": -197}, {"order": "parallel spins", "energy_meV_per_magnetic_atom": 0}]}, "structure": {"cell": {"a": 6.511, "c": 3.774}, "sites": [["K", "1a", 0, 0, 0], ["Pu", "1b", "1/3", "2/3", 0.4298], ["Sn", "1c", "2/3", "1/3", 0.7891], ["F", "3d", 0.1042, 0.6767, 0.9208], ["F", "3d", 0.373, 0.0661, 0.4518]], "relaxed_in": "r²SCAN", "starting_structure": "a calculated one from the Alexandria database"}, "ground_state": {"method": "r²SCAN", "program": "dft", "energy_above_hull_meV_per_atom": 62}, "notes_on_the_results": {"notes": ["By their coarse meshes of k-points, the list's energies can be several meV off.", "Spins are opposed in all of the Pu–Pu pairs at 3.77 Å. The spins form alternating (001) layers, 3.8 Å apart.", "This is the lowest state found from eight collinear starts. The list's distances and energies, per Pu, are from rougher runs with fewer k-points, on the structure to which parallel spins first relaxed. In the list, the state at 0 is a metal.", "The runs that ranked the magnetic orders may have filled the f orbitals differently, so the final runs' difference in energy isn't given. Another order may be as low or lower, so the one that is given isn't established.", "Parallel spins gain 209 meV per Pu on leaving the crystal's symmetry, under which the electrons share a degenerate level's orbitals equally. That comes from filling some of those orbitals rather than others, together with the distortion, and mostly from the filling if the atoms hardly move.", "Spin–orbit coupling, which the search of orders leaves out, splits an f shell's levels by itself, so the real crystal may gain nothing by distorting.", "The list is from before parallel spins gained 209 meV per Pu, so its differences hold much of that gain, and aren't couplings of the spins.", "A run with spin–orbit coupling can settle in several states, so it was started both afresh and from the saved density of a run without the coupling. The start from the density gives the values with the coupling, since it ended 68 meV per Pu atom below the fresh start, which had a gap of 0.28 eV. These starts can't rule out a still lower state. Each run that read the density was on the DFT code, and its time includes a repeat of the run that saved it."]}}